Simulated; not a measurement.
{"formula": "ZrNb3S6", "space_group": "P6_322", "property": "plasma frequency and Fermi velocity", "method": {"name": "r²SCAN", "program": "The DFT code and BoltzTraP2 26.3.1", "known_error": "In our tests on 28 metals, its plasma frequencies missed the measured ones by 13% in the median and were mostly too high, most of all in the magnets Fe and FeSn, at 1.7 and 2.6 times the measured."}, "notes": ["BoltzTraP2 interpolated the bands from 260 irreducible k-points. The sums over the Fermi surface are at 300 K, without spin–orbit coupling, averaged over magnetic domains. The plasma frequency is Drude's, unscreened. All electrons are taken to have one mean free path λ, which isn't calculated. Correlations that make electrons heavier are left out.", "These are the figures of the magnetic order that is given, and can change much with that order.", "The remaining notes are on the crystal's structure and ground state.", "r²SCAN can give a metal moments that are too large, or that the real one lacks, and can choose the wrong order."], "caution": "Some of these results are doubtful; see the notes after them.", "structure": {"cell": {"a": 5.808, "c": 13.135}, "sites": [["Zr", "2c", "1/3", "2/3", 0.25], ["Nb", "2a", 0, 0, 0], ["Nb", "4f", "1/3", "2/3", 0.5012], ["S", "12i", 0.0007, 0.3323, 0.88]], "relaxed_in": "r²SCAN", "starting_structure": "a calculated one from the Open Quantum Materials Database"}, "values": {"plasma_frequency_eV": 0.46, "rms_fermi_velocity_1e5_m_per_s": 1.51, "resistivity_times_mean_free_path_1e-16_ohm_m2": 365, "lowest_plasma_frequency_eV": 0.4, "highest_plasma_frequency_eV": 0.56, "resistivity_times_mean_free_path_along_best_axis_1e-16_ohm_m2": 261, "resistivity_times_mean_free_path_along_worst_axis_1e-16_ohm_m2": 455, "spin_polarisation_of_current_percent": 100}, "ground_state": {"method": "r²SCAN", "program": "dft", "energy_above_hull_meV_per_atom": 7, "magnetic_order": "ferromagnetic", "kind_of_order_is_decided_in_this_method": false}, "notes_on_the_results": {"notes": ["The plasma frequency is 0.40 eV in the ab plane and 0.56 along c, with a root mean square of 0.46.", "The resistivity times λ is 455 × 10⁻¹⁶ Ω m² in the ab plane and 261 along c, with a harmonic mean of 365.", "The mean plasma frequency is 0.46 eV for the majority spin and 0.02 eV for the minority spin, which add in squares. In these sums the two spins have 0.07 and 0.00 states per eV and atom. With one relaxation time, the current's spin polarisation is 100%, in favour of the majority spin.", "In this method it has few carriers, whose number rests on a slight overlap of the bands, so these figures are only rough.", "The remaining notes are on the crystal's structure and ground state.", "The magnetic order is undecided, since the lowest states are too close to rank with confidence.", "The ground state's bands, in r²SCAN, touch or overlap only slightly, and that functional can close a real gap."]}, "run_times": {"this_property": ["r²SCAN single point with band energies, 5 runs (20 atoms, 240 k-points, spin-polarised): from 46 s (bands at 42 k-points) to 3.1 min (bands at 320 k-points) on 16 vCPUs (AMD EPYC), summing to 11 min.", "BoltzTraP2, band interpolation and Boltzmann transport, 3 runs (20 atoms, 8 bands): from 3 s (42 irreducible k-points) to 4 s (260 irreducible k-points) on 4 vCPUs (AMD EPYC), summing to 10 s.", "Together these used 2.9 vCPU-hours."]}}